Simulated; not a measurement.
{"formula": "La3Pt2P4", "space_group": "C2/m", "property": "plasma frequency and Fermi velocity", "method": {"name": "r²SCAN", "program": "The DFT code and BoltzTraP2 26.3.1", "known_error": "In our tests on 28 metals, its plasma frequencies missed the measured ones by 13% in the median and were mostly too high, most of all in the magnets Fe and FeSn, at 1.7 and 2.6 times the measured."}, "notes": ["BoltzTraP2 interpolated the bands from 2431 irreducible k-points. The sums over the Fermi surface are at 300 K, without spin–orbit coupling. The plasma frequency is Drude's, unscreened. All electrons are taken to have one mean free path λ, which isn't calculated. Correlations that make electrons heavier are left out."], "values": {"plasma_frequency_eV": 2.81, "rms_fermi_velocity_1e5_m_per_s": 3.91, "resistivity_times_mean_free_path_1e-16_ohm_m2": 26.3, "lowest_plasma_frequency_eV": 2.4, "highest_plasma_frequency_eV": 3.09, "resistivity_times_mean_free_path_along_best_axis_1e-16_ohm_m2": 22.7, "resistivity_times_mean_free_path_along_worst_axis_1e-16_ohm_m2": 32.2}, "structure": {"cell": {"a": 11.018, "b": 4.236, "c": 8.144, "beta": 97.11}, "sites": [["La", "2a", 0, 0, 0], ["La", "4i", 0.3341, 0, 0.3284], ["Pt", "4i", 0.3908, 0, 0.7192], ["P", "4i", 0.061, 0, 0.3934], ["P", "4i", 0.2759, 0, 0.9468]], "relaxed_in": "r²SCAN", "starting_structure": "a calculated one from the Alexandria database"}, "ground_state": {"method": "r²SCAN", "program": "dft", "energy_above_hull_meV_per_atom": 127, "magnetic_order": "none"}, "notes_on_the_results": {"notes": ["The plasma frequency is 3.09 eV along b, 2.90 at 25° from the normal to the ab plane and 2.40 at 9° from [10−1], with a root mean square of 2.81. On their own k-mesh, these sums have 0.41 states per eV and atom at the Fermi level.", "The resistivity times λ is 22.7 × 10⁻¹⁶ Ω m² at 24° from the normal to the ab plane, 25.7 along b and 32.2 at 10° from [10−1], with a harmonic mean of 26.3."]}, "run_times": {"this_property": ["r²SCAN single point with band energies, 8 runs (9 atoms, 240 k-points): from 10 s (bands at 124 k-points) to 67 s (bands at 1,216 k-points) on 16 vCPUs (Intel Xeon), summing to 4.8 min.", "BoltzTraP2, band interpolation and Boltzmann transport, 4 runs (9 atoms, 3 bands): from 4 s (124 irreducible k-points) to 25 s (2,431 irreducible k-points) on 4 vCPUs (Intel Xeon), summing to 38 s.", "Together these used 80 vCPU-minutes."]}}